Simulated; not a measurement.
{"formula": "Sr2PtGe3", "space_group": "Pmm2", "property": "plasma frequency and Fermi velocity", "method": {"name": "r²SCAN", "program": "The DFT code and BoltzTraP2 26.3.1", "known_error": "In our tests on 28 metals, its plasma frequencies missed the measured ones by 13% in the median and were mostly too high, most of all in the magnets Fe and FeSn, at 1.7 and 2.6 times the measured."}, "notes": ["BoltzTraP2 interpolated the bands from 595 irreducible k-points. The sums over the Fermi surface are at 300 K, without spin–orbit coupling. The plasma frequency is Drude's, unscreened. All electrons are taken to have one mean free path λ, which isn't calculated. Correlations that make electrons heavier are left out."], "structure": {"cell": {"a": 4.249, "b": 4.664, "c": 7.493}, "sites": [["Sr", "1a", 0, 0, 0], ["Sr", "1c", 0.5, 0, 0.4887], ["Pt", "1b", 0, 0.5, 0.3237], ["Ge", "1b", 0, 0.5, 0.6496], ["Ge", "1d", 0.5, 0.5, 0.1691], ["Ge", "1d", 0.5, 0.5, 0.8358]], "relaxed_in": "r²SCAN", "starting_structure": "a calculated one, made by putting other elements into a structure from the Materials Project or the Crystallography Open Database and relaxing it with the learned potential PET-OMat"}, "values": {"plasma_frequency_eV": 3.33, "rms_fermi_velocity_1e5_m_per_s": 5.74, "resistivity_times_mean_free_path_1e-16_ohm_m2": 26.5, "lowest_plasma_frequency_eV": 2.66, "highest_plasma_frequency_eV": 3.95, "resistivity_times_mean_free_path_along_best_axis_1e-16_ohm_m2": 20.6, "resistivity_times_mean_free_path_along_worst_axis_1e-16_ohm_m2": 33.1}, "ground_state": {"method": "r²SCAN", "program": "dft", "energy_above_hull_meV_per_atom": 30, "magnetic_order": "none"}, "notes_on_the_results": {"notes": ["The plasma frequency is 3.95 eV along a, 3.26 along c and 2.66 along b, with a root mean square of 3.33. On their own k-mesh, these sums have 0.32 states per eV and atom at the Fermi level.", "The resistivity times λ is 20.6 × 10⁻¹⁶ Ω m² along a, 28.9 along c and 33.1 along b, with a harmonic mean of 26.5.", "The remaining notes are on the crystal's structure and ground state.", "The crystal lies 30 meV per atom above another structure of this formula, one from Alexandria in space group Fmmm."]}, "run_times": {"this_property": ["r²SCAN single point with band energies (6 atoms, 300 k-points, bands at 96 k-points): 25 s on 4 vCPUs (AMD EPYC).", "r²SCAN single point with band energies, 4 runs (6 atoms, 300 k-points): from 10 s (bands at 234 k-points) to 16 s (bands at 595 k-points) on 16 vCPUs (AMD EPYC), summing to 50 s.", "BoltzTraP2, band interpolation and Boltzmann transport, 3 runs (6 atoms): from 3 s (4 bands, 96 irreducible k-points) to 6 s (5 bands, 595 irreducible k-points) on 4 vCPUs (Intel Xeon), summing to 13 s.", "Together these used 16 vCPU-minutes."]}}